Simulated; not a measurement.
{"formula": "Na3PS4", "space_group": "P-42_1c", "property": "relaxed structure and formation energy", "method": {"name": "r²SCAN", "program": "dft", "known_error": "On compounds other than oxides and halides in our tests, it missed measured formation enthalpies by 0.06 eV per atom and volumes by 1.6% on average. Its competing phases and elements may have used any of our builds. Put on one zero, their energies agreed within 0.13 meV per atom in nine of ten, but about one magnetic run in fifty ended in another state."}, "notes": ["A learned potential took the relaxation's first steps, and DFT finished it. No distortion of lower symmetry was looked for, except any that an order of spins or orbitals brings, so the crystal may be unstable against one.", "The hull is built from a list of measured and predicted phases of these elements, in the same method. Most of those were relaxed by a learned potential and then loosely by DFT, which in a few left the potential's cell as it was.", "A label such as Na1 counts that element's sites, in the structure's order.", "The formation energy is relative to bcc Na, black P (measured enthalpies usually start from red P or else from white P, which lies higher) and orthorhombic S₈.", "The gap in r²SCAN is typically 20 to 30% too narrow, by our tests."], "values": {"formation_energy_eV_per_atom": -1.056, "energy_above_hull_meV_per_atom": 0, "cohesive_energy_eV_per_atom": 3.36, "band_gap_eV": 2.68, "gap_is_direct": true, "least_direct_gap_eV": 2.68, "density_g_per_cm3": 2.22, "volume_Å3_per_atom": 21.32, "magnetic_order": "none", "dimensions_of_bonding": 3, "is_polar": false, "nearest_neighbours_Å": {"P–S": 2.06, "Na–S": 2.82}, "neighbours": {"Na1": "8 S (4 at 2.92 and 4 at 3.43 Å) [NaS₈ triangular dodecahedron]", "Na2": "6 S (2 at 2.82 and 4 at 2.97 Å)", "P": "4 S at 2.06 Å", "S": "1 P at 2.06 Å and 5 Na (4 at 2.82 to 2.97 and 1 at 3.43 Å)"}, "shortest_distances_of_other_pairs_Å": {"Na–Na": 3.51, "Na–P": 3.51}, "lowest_mixture_of_other_formulas": [{"formula": "Na4P2S6", "space_group": "C2/m", "share_of_atoms": 0.75, "formation_energy_eV_per_atom": -1.012, "structure_is_from": "the Materials Project"}, {"formula": "Na2S2", "space_group": "P6_3/mmc", "share_of_atoms": 0.25, "formation_energy_eV_per_atom": -1.007, "structure_is_from": "the Materials Project"}], "energy_above_that_mixture_meV_per_atom": -46}, "measured": ["Measured at 300 K: a = 6.959 Å and c = 7.083 Å (Nishimura et al., Journal of Materials Chemistry A, 2017; COD 7229732). The relaxed volume is 0.5% smaller. In the measured cell, the relaxed fractional coordinates put every atom within 0.09 Å of its measured place.", "The measured linear thermal expansion is about 33.3 × 10⁻⁶/K, from 303 to 473 K, by x-ray diffraction, on a powder (Famprikis et al., Chemistry of Materials, 2021).", "The measured highest Raman-active phonon that isn't an LO mode is 570 cm⁻¹, at 100 K, by Raman spectroscopy, on a powder (Famprikis et al., Chemistry of Materials, 2021).", "The measured activation energy for migration of its Na atoms is 0.42 eV, an activation energy of conduction, which may include making defects (quoted by Huang and Huang, Electrochemical Energy Reviews, 2026).", "Measured: band gap 4.05 eV (powder, UV-vis diffuse reflectance).", "Measured on Na3PS4 (cubic, I-43m): density 2.2 g/cm³ (approximate value).", "Measured: volume 21.44 Å³/atom (300 K, diffraction)."], "structure": {"cell": {"a": 6.925, "c": 7.114}, "sites": [["Na", "2a", 0, 0, 0], ["Na", "4d", 0, 0.5, 0.0844], ["P", "2b", 0, 0, 0.5], ["S", "8e", 0.151, 0.1914, 0.3349]], "relaxed_in": "r²SCAN", "before_relaxation": {"source": "a measured one from the Crystallography Open Database", "space_group": "P-42_1c", "cell": {"a": 6.959, "c": 7.083}, "sites": [["Na", "2a", 0, 0, 0], ["Na", "4d", 0, 0.5, 0.0719], ["P", "2b", 0, 0, 0.5], ["S", "8e", 0.1545, 0.1859, 0.3339]]}}, "notes_on_the_results": {"notes": ["Through its 8 S, Na1 shares faces with 4 Na, edges with 4 Na and 2 P, and corners with 12 Na and 4 P. Through its 6 S, Na2 shares faces with 2 Na, edges with 4 Na and 2 P, and corners with 10 Na (Na–S–Na 121 to 140°) and 2 P. Through its 4 S, P shares edges with 6 Na, and corners with 8 Na.", "An estimate puts this formula's other structure higher. It rests on a stored DFT result in the DFT code's r²SCAN+rVV10, shifted by a fit to the scale of the DFT code's r²SCAN. Only the shift depends on a structure that a learned potential relaxed. The nearest is in space group I-43m, and is estimated to lie about 5 meV per atom higher.", "The relaxed crystal is itself among the listed phases, one from the Materials Project, and the Materials Project or the COD lists a sample in its space group.", "No moments survive from a start with parallel spins.", "The band gap is direct, at Γ."]}, "run_times": {"relaxation_and_ground_state": ["r²SCAN single point, 2 runs (16 atoms): 10 s (36 k-points, spin-polarised) and 27 s (108 k-points) on 4 vCPUs.", "r²SCAN relaxation (16 atoms, 36 k-points, 5 steps): 11 s on 4 vCPUs (AMD EPYC).", "r²SCAN single point with band energies (16 atoms, 36 k-points, bands at 42 k-points): 20 s on 16 vCPUs (Intel Xeon).", "r²SCAN single point with band energies (16 atoms, 36 k-points, bands at 3 k-points): 14 s on 4 vCPUs (Intel Xeon).", "Together these used 9.5 vCPU-minutes."]}}